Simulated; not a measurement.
{"formula": "CsAg3Br6", "space_group": "P1", "property": "orbital make-up of the electronic states", "method": {"name": "r²SCAN+rVV10, with Löwdin's projections of the states", "program": "our DFT code", "known_error": "In our tests on 61 crystals, our DFT code and VASP agreed within 0.05 eV on a centre and 1 point on a share nine times in ten, but another choice of orbitals often changes a share by 10 to 60% of itself, and typically moves a centre by 0.1 eV, or by 0.3 for an early metal's d and 0.7 for a metal's p."}, "notes": ["Our DFT code projects the states on free atoms' orbitals, made orthogonal by Löwdin's method, and our own script averages over energy, so counts and shares are approximate.", "A shell's centre is the mean energy of the middle 80% of its filled states, over all its element's atoms, and its marks are the means around their 10% and 90% points. Its count includes its share of the bonds, so a formally empty shell has one too.", "Energies are from the Fermi level, and states are counted down to −12 eV, or −17 for Cs 5p and Br 4p. A shell may have gaps between its marks, so its centre is a mean and needn't be a level. Weight in a distant band can pull a mark far out, and the centre too.", "Densities of states are of both spins, and are converged to about 5%, except beside narrow peaks and in dips. Those at the Fermi level are averaged over about 0.1 eV, so beside a steep edge they take in its tail.", "The empty d shell of Cs isn't projected on, though those of Ca, Sr and Ba are. So the other atoms' figures take in part of that weight, and can read up to about a fifth higher than they would beside one of those three.", "The rest of the states lies in shells that aren't named, such as most elements' outer s, or in no orbital, as between the atoms. Most metals' empty p shells aren't projected on, so their neighbours' counts and shares take in part of that weight.", "These states are calculated without spin–orbit coupling, which would split Br 4p and Cs 5p."], "caution": "The crystal's structure or ground state is in some doubt; see the notes after the results.", "structure": {"cell": {"a": 7.185, "b": 7.249, "c": 7.643, "alpha": 93.99, "beta": 115.71, "gamma": 118.6}, "sites": [["Cs", "1a", 0, 0, 0], ["Ag", "1a", 0.102, 0.5762, 0.6421], ["Ag", "1a", 0.4572, 0.2403, 0.6997], ["Ag", "1a", 0.5011, 0.7474, 0.2471], ["Br", "1a", 0.0212, 0.17, 0.4887], ["Br", "1a", 0.3243, 0.8537, 0.4573], ["Br", "1a", 0.4663, 0.971, -0.0032], ["Br", "1a", 0.5364, 0.5142, 0.004], ["Br", "1a", 0.6379, 0.5486, 0.4862], ["Br", "1a", 0.9339, 0.4316, 0.9065]], "relaxed_in": "r²SCAN+rVV10", "starting_structure": "a calculated one from the Alexandria database"}, "values": {"filled_shells": {"Cs 5p": {"electrons_per_atom": 6.0, "centre_eV": -7.11, "lower_mark_eV": -7.2, "upper_mark_eV": -6.7}, "Ag 4d": {"electrons_per_atom": 9.7, "centre_eV": -3.16, "lower_mark_eV": -4.6, "upper_mark_eV": -1.3}, "Br 4p": {"electrons_per_atom": 5.5, "centre_eV": -2.22, "lower_mark_eV": -4.5, "upper_mark_eV": -0.7}}, "states_at_the_fermi_level_per_eV_per_atom": 0.11, "mean_states_per_eV_per_atom_in_ranges_from_the_fermi_level": {"−1.5 to 0 eV": 1.07, "−0.3 to 0 eV": 0.61, "0 to 0.3 eV": 0.3, "0 to 1.5 eV": 0.13}, "shares_at_the_fermi_level_percent": {"Br 4p": 69, "Ag 4d": 29, "the rest": 2}, "states_at_the_fermi_level_per_eV_per_atom_of_its_element": {"Ag 4d": 0.1, "Br 4p": 0.12}}, "ground_state": {"method": "r²SCAN+rVV10", "program": "our DFT code", "energy_above_hull_meV_per_atom": 57, "magnetic_order": "none"}, "notes_on_the_results": {"notes": ["Within 1.5 eV of the Fermi level the density of states, per eV and atom and averaged over about 0.1 eV, is highest (1.72) at −1.35 eV. Within 1.5 eV of the Fermi level it is lowest (0.000) at the upper end of that range.", "The remaining notes are on the crystal's structure and ground state.", "The ground state's bands, in r²SCAN+rVV10, touch or overlap only slightly, and that functional can close a real gap."]}, "run_times": {"this_property": ["Our DFT code, r²SCAN+rVV10 single point with density of states (10 atoms, 252 k-points, 1,320-point k-mesh for the density of states): 3.4 min on 16 vCPUs (Intel Xeon)."]}}